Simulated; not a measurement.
{"formula": "BaAg2SnAs", "space_group": "I4mm", "property": "Bader charges", "method": {"name": "r²SCAN+rVV10, with Bader's analysis of the density", "program": "our DFT code", "known_error": "In our tests on over 100 crystals, our DFT code's and VASP's mean charges of an element differed by 0.01 e in the median, and by about 0.3 e at most, in perchlorates, where our DFT code's match a calculation with all the electrons."}, "notes": ["A Bader charge is not an oxidation state: in a salt it's usually smaller, and in an alloy it also counts how the atoms share the space.", "Our own script averages the atoms' charges, and gives any maximum of the density on a bond between two like atoms of a non-metal or metalloid to those atoms.", "Electrons between the atoms, as in an electride, count as an atom's unless the density has a maximum there.", "The values leave out spin–orbit coupling."], "values": {"mean_charges_e": {"Ba": 1.3, "Ag": -0.19, "Sn": -0.07, "As": -0.84}, "mean_basin_volumes_Å3": {"Ba": 26.8, "Ag": 22.2, "Sn": 26.1, "As": 26.6}}, "structure": {"cell": {"a": 4.671, "c": 11.357}, "sites": [["Ba", "2a", 0, 0, 0], ["Ag", "4b", 0, 0.5, 0.2395], ["Sn", "2a", 0, 0, 0.3688], ["As", "2a", 0, 0, 0.6044]], "relaxed_in": "r²SCAN+rVV10", "starting_structure": "a calculated one from the Open Quantum Materials Database"}, "ground_state": {"method": "r²SCAN+rVV10", "program": "our DFT code", "energy_above_hull_meV_per_atom": 44, "magnetic_order": "none"}, "run_times": {"this_property": ["Our DFT code, r²SCAN+rVV10 single point with Bader charges (5 atoms, 864 k-points): 35 s on 4 vCPUs (AMD EPYC)."]}}